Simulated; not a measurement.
{"formula": "Ca6Ge2NS", "space_group": "P2_1/c", "property": "band gap", "method": {"name": "HSE06, without phonons or spin–orbit coupling", "program": "dft", "known_error": "In our tests HSE06 left no gap in two magnets that are measured to have one of about 1 eV or more."}, "notes": ["The calculation keeps the crystal's symmetry, so it could miss a gap that needs orbitals or charges to order, or atoms to pair."], "caution": "The crystal's structure or ground state is in some doubt; see the notes after the results.", "structure": {"cell": {"a": 6.916, "b": 7.136, "c": 12.158, "beta": 124.66}, "sites": [["Ca", "4e", 0.1408, 0.2161, 0.4598], ["Ca", "4e", 0.2449, 0.6838, 0.4596], ["Ca", "4e", 0.3113, 0.0226, 0.2335], ["Ge", "4e", 0.2364, 0.0518, 0.7493], ["N", "2a", 0, 0, 0], ["S", "2d", 0.5, 0, 0.5]], "relaxed_in": "r²SCAN+rVV10", "starting_structure": "a calculated one from the Alexandria database"}, "values": {"band_gap_eV": 0.0, "sizes_of_the_largest_moments_within_atomic_spheres_μB": {"Ge": 0.22}}, "ground_state": {"method": "r²SCAN+rVV10", "program": "dft", "energy_above_hull_meV_per_atom": 55, "band_gap_eV": 0.0, "magnetic_order": "ferromagnetic", "kind_of_order_is_decided_in_this_method": false}, "notes_on_the_results": {"notes": ["It isn't counted as a half-metal in HSE06: the majority spin has a gap of 1.56 eV, but the Fermi level lies at or beyond its lower edge.", "The remaining notes are on the crystal's structure and ground state.", "The magnetic order is undecided, since the lowest states are too close to rank with confidence. DFT often gives a metal weak moments that the real one lacks, so this one's may not be real."]}, "run_times": {"this_property": ["HSE06 single point with band energies (20 atoms, 36 k-points, bands at 11 k-points, spin-polarised): 85 s on 32 vCPUs (Intel Xeon)."]}}